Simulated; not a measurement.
{"material": "amorphous Ta₈₁Bi₁₂Zr₇ oxide", "family": "optical oxide films and glasses", "design": {"base": "Ta", "second": "Bi", "second_percent": 12, "third": "Zr", "third_percent": 7, "fourth": null, "fourth_percent": 0}, "nominal_atomic_percent": {"Bi": 3.59, "O": 70.1, "Ta": 24.22, "Zr": 2.09}, "method": "One cell of this glass, which learned potentials quenched from the melt and DFT then relaxed. One cell's values scatter about the glass's. Springs kept the hot anions from pairing. So fast a quench leaves more disorder than a real glass has, and the composition may really crystallise or unmix. VASP then calculated the cells in r²SCAN+rVV10 at one k-point, without spin. A cell counts as relaxed if no force is over 0.15 eV/Å. A learned potential proposes how the ions follow a strain or a field, and directions in which it slides are pinned. That can leave one cell's modulus a fifth too high. The moduli are Voigt's averages, an upper bound. Neighbours are counted within 1.32 times the cation's usual distance to its three nearest anions, and their means are over the cations. The mean bond length averages each kind of bond's median. The formation energy is from the elements' crystals and molecules, whose runs had their own cutoff and k-meshes, with no correction. The electrons' responses are plain r²SCAN's. The spectrum is of independent electrons on a finer mesh, with the empty bands raised by HSE06's shift. Tauc's line is fitted where α is 30,000 to 200,000 per cm, and no gap is given where it ends well below the cells' lowest transitions. The index is at 633 nm, from ε∞ in a finite field, with that spectrum's dispersion.", "check_against_measurements": {"summary": "Against measurements on dense films and bulk glasses of oxides and oxynitrides, this method's mean error, and its root-mean-square error in a change, were: density 1% low and 5% (45 cases); Young's modulus 18% low and 21% (29 cases); index 1% high and 3% (34 cases); dielectric constant κ 3% low and 37% (76 cases); Tauc gap 13% low and 23% (31 cases, and 1 with no value). Over amorphous materials of all sorts, they were 1% high and 2% for 50 bond lengths, and 1% high and 13% for 53 coordination numbers. No formation energy or thermal conductivity was compared.", "properties": {"density": {"bar": "met", "least_change_taken_as_resolved": "12%"}, "Young's modulus": {"bar": "missed, with an error in a change of 21% (23% among films), against a bar of 11% and 64% for predicting no change", "least_change_taken_as_resolved": "26%"}, "refractive index": {"bar": "missed, with an error in a change of 4.1% among films, against a bar of 3.5% and 19% for predicting no change", "least_change_taken_as_resolved": "7%"}, "dielectric constant κ": {"bar": "missed, with an error in a change of 37% (45% among films), against a bar of 15% and 90% for predicting no change", "least_change_taken_as_resolved": "57%"}, "Tauc gap": {"bar": "missed, with an error in a change of 23%, against a bar of 9% and 39% for predicting no change", "least_change_taken_as_resolved": "26%"}, "mean bond length": {"bar": "missed, with an error in a change of 2.7% among films, against a bar of 2% and 22% for predicting no change", "least_change_taken_as_resolved": "4%"}, "mean coordination number": {"bar": "missed, with an error in a change of 13% (15% among films), against a bar of 10% and 69% for predicting no change", "least_change_taken_as_resolved": "17%"}}}, "atoms_in_the_cell": {"Bi": 3, "O": 71, "Ta": 25, "Zr": 2}, "density_g_per_cm3": 7.157, "youngs_modulus_gpa": 86.247, "mean_coordination": 5.833, "mean_bond_length_angstrom": 2.013, "formation_energy_ev_per_atom": -2.938, "bulk_modulus_gpa": 64.902, "shear_modulus_gpa": 33.729, "failures": [], "structure_from_the_learned_potential": {"cubic_cell_side_angstrom": 11.571, "positions_angstrom": {"Bi": [[10.619, 8.08, 4.494], [3.202, 1.997, 1.232], [1.466, 5.547, 0.251]], "O": [[3.651, 3.718, 11.531], [7.886, 6.685, 2.645], [6.207, 3.912, 8.386], [1.862, 2.29, 8.297], [3.801, 10.147, 1.522], [2.749, 3.13, 5.16], [7.097, 8.4, 9.936], [4.912, 9.942, 6.076], [6.877, 2.685, 6.253], [5.979, 6.72, 0.754], [8.285, 5.948, 9.293], [0.744, 3.543, 10.535], [3.665, 7.684, 2.803], [10.08, 10.187, 0.225], [10.517, 0.967, 10.815], [7.401, 0.053, 1.796], [9.675, 3.519, 6.139], [5.081, 2.23, 9.736], [3.643, 4.507, 8.534], [6.301, 8.969, 1.816], [0.99, 2.973, 2.248], [7.328, 0.423, 4.965], [9.659, 6.378, 5.687], [8.064, 10.848, 9.97], [9.677, 2.954, 0.907], [5.51, 6.073, 9.525], [9.679, 0.417, 6.102], [5.607, 2.516, 4.048], [9.987, 10.823, 8.566], [1.277, 1.013, 11.46], [0.925, 11.498, 9.056], [7.361, 10.114, 7.085], [4.313, 2.087, 7.085], [3.45, 3.534, 2.781], [2.108, 9.223, 7.896], [10.547, 2.057, 8.677], [4.747, 9.238, 8.71], [10.567, 5.53, 7.822], [5.853, 0.162, 8.458], [5.553, 5.477, 3.501], [3.066, 5.44, 4.461], [10.844, 0.82, 2.22], [5.779, 10.924, 3.587], [11.105, 6.192, 0.325], [11.117, 9.588, 6.636], [1.203, 4.475, 6.814], [4.35, 7.047, 7.195], [2.243, 7.703, 0.269], [6.307, 8.331, 4.339], [4.754, 4.542, 6.186], [1.229, 8.414, 3.131], [10.215, 7.837, 2.487], [8.363, 5.242, 0.388], [6.426, 4.382, 11.054], [7.078, 2.747, 1.845], [9.169, 8.322, 7.995], [1.512, 5.652, 2.502], [0.561, 6.316, 4.933], [11.267, 8.8, 9.707], [7.983, 2.07, 10.48], [7.133, 6.264, 6.89], [5.592, 10.652, 11.099], [5.077, 1.021, 1.868], [10.058, 4.875, 2.612], [1.114, 10.231, 1.214], [8.063, 1.396, 7.853], [8.717, 7.578, 0.002], [2.769, 8.257, 5.492], [8.695, 2.173, 3.861], [8.685, 9.494, 5.053], [11.565, 3.662, 4.483]], "Ta": [[0.386, 9.9, 8.395], [6.25, 10.15, 9.439], [3.787, 8.819, 7.115], [7.939, 3.316, 0.355], [5.551, 5.609, 7.597], [7.123, 6.504, 10.841], [8.57, 2.01, 5.849], [8.939, 6.535, 7.642], [0.583, 1.908, 9.794], [6.183, 7.201, 2.684], [6.59, 10.019, 5.132], [9.141, 0.972, 9.398], [5.671, 10.668, 1.458], [4.824, 4.009, 10.094], [9.266, 10.267, 6.735], [6.796, 1.204, 3.185], [4.634, 4.069, 4.301], [5.968, 1.981, 7.897], [2.393, 8.893, 1.628], [11.372, 11.498, 0.707], [9.662, 6.343, 1.521], [2.781, 3.396, 7.15], [1.673, 4.087, 3.613], [11.081, 4.954, 6.049], [2.338, 7.152, 4.093]], "Zr": [[9.288, 9.12, 10.335], [10.431, 2.83, 2.735]]}}, "structure_relaxed_by_dft": {"cubic_cell_side_angstrom": 11.45, "positions_angstrom": {"Bi": [[10.573, 8.08, 4.444], [3.104, 1.887, 1.243], [1.482, 5.5, 0.114]], "O": [[3.495, 3.617, 11.412], [7.823, 6.606, 2.636], [6.108, 3.866, 8.344], [1.803, 2.332, 8.202], [3.819, 10.107, 1.502], [2.709, 3.085, 5.055], [7.041, 8.259, 9.825], [4.826, 9.919, 6.032], [6.806, 2.737, 6.215], [5.851, 6.619, 0.761], [8.176, 5.8, 9.218], [0.629, 3.621, 10.396], [3.729, 7.61, 2.706], [9.94, 10.088, 0.298], [10.37, 0.969, 10.72], [7.421, 0.074, 1.742], [9.573, 3.514, 6.052], [4.974, 2.17, 9.649], [3.567, 4.507, 8.476], [6.308, 8.873, 1.785], [1.005, 2.955, 2.17], [7.239, 0.412, 5.018], [9.593, 6.388, 5.62], [7.964, 10.724, 9.89], [9.562, 2.853, 0.932], [5.408, 6.03, 9.444], [9.622, 0.413, 6.085], [5.503, 2.367, 4.063], [9.898, 10.696, 8.546], [1.236, 1.126, 11.356], [0.935, 11.418, 9.023], [7.266, 9.923, 7.165], [4.216, 2.014, 6.989], [3.453, 3.499, 2.722], [2.071, 9.111, 7.844], [10.363, 2.057, 8.572], [4.676, 9.023, 8.619], [10.465, 5.431, 7.737], [5.7, 0.125, 8.328], [5.557, 5.373, 3.501], [3.076, 5.405, 4.377], [10.823, 0.75, 2.313], [5.781, 10.778, 3.531], [10.995, 6.188, 0.287], [10.999, 9.463, 6.614], [1.24, 4.533, 6.688], [4.273, 6.952, 7.011], [2.37, 7.637, 0.105], [6.187, 8.211, 4.344], [4.614, 4.444, 6.171], [1.258, 8.338, 2.952], [10.099, 7.829, 2.455], [8.29, 5.175, 0.408], [6.312, 4.333, 10.985], [6.97, 2.788, 1.93], [9.107, 8.21, 7.99], [1.569, 5.628, 2.374], [0.568, 6.262, 4.76], [11.193, 8.694, 9.709], [7.81, 2.06, 10.389], [7.054, 6.183, 6.798], [5.549, 10.511, 10.906], [5.092, 0.999, 1.823], [10.001, 4.814, 2.616], [1.171, 10.138, 1.018], [7.922, 1.317, 7.765], [8.602, 7.494, 0.058], [2.679, 8.256, 5.363], [8.603, 2.103, 3.832], [8.563, 9.393, 5.055], [0.036, 3.593, 4.445]], "Ta": [[0.381, 9.81, 8.381], [6.191, 9.977, 9.217], [3.706, 8.726, 6.993], [7.821, 3.286, 0.409], [5.467, 5.559, 7.542], [7.031, 6.421, 10.75], [8.476, 1.983, 5.828], [8.843, 6.432, 7.592], [0.525, 1.962, 9.663], [6.106, 7.123, 2.664], [6.505, 9.906, 5.095], [8.974, 0.958, 9.36], [5.705, 10.576, 1.353], [4.715, 3.958, 10.015], [9.168, 10.153, 6.734], [6.756, 1.171, 3.171], [4.605, 3.975, 4.266], [5.863, 1.948, 7.819], [2.455, 8.815, 1.477], [11.252, 11.394, 0.717], [9.586, 6.292, 1.529], [2.769, 3.403, 7.032], [1.687, 4.084, 3.533], [10.969, 4.932, 5.932], [2.356, 7.105, 3.954]], "Zr": [[9.201, 9.006, 10.271], [10.348, 2.761, 2.742]]}}, "run_times": ["melt and quench on the learned potential PET-MAD-S 1.6 (with VASP's single points, to correct its pressure), 6 runs (100 to 101 atoms): 6,438 to 7,139 s each on 4 vCPUs (AMD EPYC).", "r²SCAN+rVV10 relaxation in VASP, 6 runs (100 to 101 atoms): 887 to 2,314 s each on 16 vCPUs (AMD EPYC, Intel Xeon).", "r²SCAN response to a field in VASP, 4 runs (100 to 101 atoms): 1,849 to 3,669 s each on 16 vCPUs (AMD EPYC).", "r²SCAN+rVV10 force constants in VASP, 4 runs (100 to 101 atoms): 506 to 1,088 s each on 16 vCPUs (AMD EPYC, Intel Xeon).", "r²SCAN+rVV10 elastic constants in VASP, 6 runs (100 to 101 atoms): 853 to 2,043 s each on 16 vCPUs (AMD EPYC, Intel Xeon).", "HSE06 levels in VASP, 4 runs (100 to 101 atoms): 364 to 469 s each on 16 vCPUs (AMD EPYC, Intel Xeon).", "r²SCAN optical spectrum in VASP, 4 runs (100 to 101 atoms): 883 to 1,044 s each on 16 vCPUs (AMD EPYC).", "r²SCAN response to a field in VASP (again, by damped steps, as the Born charges had missed their sum rule), 2 runs (100 atoms): 2,711 to 4,376 s each on 16 vCPUs (AMD EPYC, Intel Xeon)."]}